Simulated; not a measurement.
{"formula": "ZrPtZn5", "space_group": "P4/mmm", "property": "Bader charges", "method": {"name": "r²SCAN, with Bader's analysis of the density", "program": "our DFT code", "known_error": "In our tests on over 100 crystals, our DFT code's and VASP's mean charges of an element differed by 0.01 e in the median, and by about 0.3 e at most, in perchlorates, where our DFT code's match a calculation with all the electrons."}, "notes": ["Sites are numbered by element in the order of the structure's list, and are given only where an element's atoms differ by 0.05 e or more.", "A Bader charge is not an oxidation state: in a salt it's usually smaller, and in an alloy it also counts how the atoms share the space.", "Our own script averages the atoms' charges, and gives any maximum of the density on a bond between two like atoms of a non-metal or metalloid to those atoms.", "Electrons between the atoms, as in an electride, count as an atom's unless the density has a maximum there.", "The values leave out spin–orbit coupling."], "values": {"mean_charges_e": {"Zr": 1.41, "Pt": -1.32, "Zn": -0.02}, "charges_of_unlike_sites_e": {"Zn1": -0.38, "Zn2": 0.07}, "mean_basin_volumes_Å3": {"Zr": 14.7, "Pt": 22.6, "Zn": 15.8}}, "structure": {"cell": {"a": 4.293, "c": 6.323}, "sites": [["Zr", "1a", 0, 0, 0], ["Pt", "1b", 0, 0, 0.5], ["Zn", "1c", 0.5, 0.5, 0], ["Zn", "4i", 0, 0.5, 0.285]], "relaxed_in": "r²SCAN", "starting_structure": "a calculated one from the Alexandria database"}, "ground_state": {"method": "r²SCAN", "program": "our DFT code", "energy_above_hull_meV_per_atom": 25, "magnetic_order": "none"}, "run_times": {"this_property": ["Our DFT code, r²SCAN single point with Bader charges (7 atoms, 720 k-points): 21 s on 4 vCPUs (AMD EPYC)."]}}